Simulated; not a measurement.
{"formula": "NdPt2", "space_group": "Fd-3m", "property": "optical response and colour of a metal", "method": {"name": "r²SCAN", "program": "our DFT code", "known_error": "In our tests on 21 metals, its reflectance near 633 nm missed the measured one by 4 percentage points in the median, but by 19 to 28 in copper, TiN and AuAl₂, and in an earlier test by 38 in VN."}, "notes": ["The spectrum is that of independent particles, without local fields or spin–orbit coupling. The free electrons' damping isn't calculated, but taken as 0.1 eV. The transitions between bands are smeared by 0.1 eV, and their lifetimes, which would smooth peaks and dips, are left out.", "A reflectance is a flat surface's at normal incidence, and the colour is that of its mirror reflection in daylight. They and ε are means over polarisations. The film is free-standing and has that mean ε, and the sunlight is AM1.5G. The sphere is far smaller than the wavelength, and a value for a range is a mean over photon energy. The dip is the lowest clear local minimum from 390 to 750 nm, and its place is only rough.", "The 4f electrons of Nd are held in the core, so every transition from or to them is missing.", "The lowest plasmon is taken as the first energy at which ε₁ rises through zero with an ε₂ under 2, or under 5 if that zero is sharp. The strongest peak of energy loss can lie far higher. Over 8 eV ε₁ often grazes zero, so the plasmon can be many eV wide, and another zero could have counted. Its energy hasn't been tested against measurement.", "The remaining notes are on the crystal's structure and ground state.", "Nd is calculated as trivalent, with its 4f electrons held in the core, so their moment and levels are left out. Its PAW file is pslibrary's, regenerated with an added f projector that was set by agreement with VASP.", "The ground state's values with spin–orbit coupling are our DFT code's without it, plus the changes that VASP finds in r²SCAN, since our DFT code can't add it with our PAW files that hold 4f electrons in the core."], "structure": {"origin_choice": 2, "cell": {"a": 7.757}, "sites": [["Nd", "8a", 0.125, 0.125, 0.125], ["Pt", "16d", 0.5, 0.5, 0.5]], "relaxed_in": "r²SCAN", "starting_structure": "a measured one from the Crystallography Open Database"}, "values": {"unscreened_plasma_energy_of_free_electrons_eV": 3.38, "lowest_plasmon_eV": 12.08, "interband_onset_eV": null, "reflectance_percent": {"450 nm": 58, "550 nm": 63, "633 nm": 60, "650 nm": 59}, "permittivity_at_633_nm": {"ε1": 2.4, "ε2": 33}, "dip_in_reflectance": {"wavelength_nm": 740, "reflectance_percent": 55}, "interband_ε2": {"0.5 eV": 51, "0.75 eV": 60, "1 eV": 55, "1.25 eV": 28, "1.5 eV": 30, "2 eV": 32, "3 eV": 15, "5 eV": 8.1}, "colour_CIELAB": {"L*": 83, "a*": -2, "b*": 3, "C*": 4}, "sunlight_absorbed_by_an_opaque_piece_percent": 39, "daylight_through_a_10_nm_film_percent": 15, "absorption_of_a_small_sphere_in_water_um2_per_um3": {"400 to 700 nm": 12, "700 to 1350 nm": 4.3}, "mean_interband_ε2_from_800_to_2500_nm": 45}, "ground_state": {"method": "r²SCAN", "program": "our DFT code", "energy_above_hull_meV_per_atom": 0, "magnetic_order_without_4f_moments": "none"}, "notes_on_the_results": {"notes": ["The mean ε₁ first rises through zero at 0.44 eV, but with an ε₂ of 61 that is too damped to count as a plasmon. The lowest zero that is sharp, or has little loss, is the plasmon at 12.08 eV.", "Up to 8 eV, the mean ε₂ of the transitions between bands has a local peak of 60 at 0.8 eV. It is already over 1 at 0.3 eV, the lowest energy that is looked at, so no onset is given. A clear window, in which it stays under 1 just above the plasmon, is looked for only where the plasmon lies under 5 eV.", "The absorption of a small sphere of it in water has no strong, clear peak between 0.5 and 5 eV, but rises to 58 μm² per μm³ by 5 eV. The sphere's plasmon needs ε₁ near −3.5 and a small ε₂."]}, "run_times": {"this_property": ["Our DFT code, r²SCAN single point with independent-particle optics (6 atoms, 8×8×8 k-mesh, 65 empty bands): 2.0 min on 4 vCPUs (AMD EPYC)."]}}